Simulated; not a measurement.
{"material": "amorphous SiO₂/largely crystalline HfO₂ with an oxide layer of 75% Tm and 25% C", "family": "dipole layers between amorphous silica and largely crystalline hafnia", "design": {"dopant": "Tm", "codopant": "C", "share": 25}, "added_cations_1e14_per_cm2": {"C": 1.81, "Tm": 5.44}, "method": "Learned potentials made this structure. NEP89 quenched the two films, and PET-MAD relaxed them, and then, with every mass set to 25 u, melted the middle of the stack at 5000 K, held it at 3200 K for 4.5 ps, cooled it to 1400 K in 9 ps and then to 100 K, and relaxed it. r²SCAN in our DFT code at 500 eV (PAW, Γ point, dipole correction) then relaxed it for up to 12 steps, towards 0.12 eV/Å. Atoms tagged 0 stayed where the potentials put them, and those tagged 2 moved as one body. The undoped stacks' and crystalline oxides' values were calculated beforehand in our DFT code, with the same PAW files. A threshold shift is the vacuum step of a blank, which is the same stack with a layer of HfO₂, less this stack's. The learned potential is poor for open 4f shells, so it melted Lu in place of Tm, and only the DFT relaxation tells the two apart. There Tm is trivalent, with its 4f electrons held in the core, so their levels are left out of the gap. In trials with C alone, no chain of bonds joined the silica to the hafnia in 12 of 16 cells. The shift of such a cell is that of two separate faces with the oxide between them, and not of a bonded gate stack. About half of the carbon was free CO₂.", "check_against_measurements": "This method missed its check: for six elements, differences between mean shifts were 0.32 V off, where 0.25 was allowed and predicting no change gives 0.44. That supports a large change's direction, and not its size. The other quantities are unchecked. No measured shift was compared for C. No measured shift was compared for Tm.", "limits": "There is no silicon channel, gate metal or fixed charge, and the layer was put at the interface by hand. The potentials have no explicit long-range electrostatics. PET-MAD's energies favour large dipoles more than r²SCAN's do, so it probably exaggerates differences between layers. The slab's free faces can set its gap. The melt's height is fixed by an assumed volume for each oxide, which the added thickness mostly repeats.", "note": "This is one small glass. Its step scatters from glass to glass by 0.6 to 1.2 V, depending on the layer, so only the mean of many is a prediction. A state's shares are as our DFT code divides it among the atoms, and another division would give other shares.", "caution": "Some of these results are doubtful; see the notes after them.", "zero_of_the_shifts": "The blank only adds HfO₂ to HfO₂, which should shift nothing, yet its vacuum step lies 0.26 ± 0.05 V from that of the stack with no layer, for an unknown cause. So the zero of these shifts is unsure by about that much, and those from the blank were mostly more negative than the measured ones.", "threshold_shift_of_all_cells_V": {"mean": -0.318, "standard_error": 0.092, "cells": 124, "mean_from_the_stack_with_no_layer": -0.047}, "r2SCAN": {"vacuum_step_hafnia_less_silica_eV": -2.694, "slab_gap_eV": 3.568, "highest_filled_state_shares": {"Si": 0.03, "O": 0.96, "Hf": 0.0, "Tm": 0.01, "C": 0.0}, "lowest_empty_state_shares": {"Si": 0.0, "O": 0.39, "Hf": 0.6, "Tm": 0.0, "C": 0.0}, "threshold_shift_V": 0.673, "largest_force_left_eV_per_angstrom": 0.112, "dopants": {"C": {"effective_coordination_number": 2.45, "oxygen_bond_angstrom": 1.221, "share_of_its_oxygens_on_Si": 0.2, "share_of_its_oxygens_on_Hf": 0.0}, "Tm": {"effective_coordination_number": 5.33, "oxygen_bond_angstrom": 2.198, "share_of_its_oxygens_on_Si": 0.35, "share_of_its_oxygens_on_Hf": 0.54}}, "Si_O_Si_bridges": 43, "oxygens_on_one_Si": 10, "O_O_bonds": 0}, "structure_from_the_learned_potentials": {"cell_angstrom": [10.5, 10.5, 29.0], "elements": "Si O O Si O O Si O O O O O O O O O O O Si Si O Si O O O O Si Si O O Si O O Si Si O Si O Si Si O O O O Si Si O O O O O O O Si Si O O O Si Si Si O O Si O O O Si O O O Si O Hf Hf O Hf O O O Hf O O Hf O O O O O O Hf Hf Hf O O O O Hf O Hf Hf O O Hf Hf O O Hf O Hf Hf O Hf O Hf O Hf O O O O O Hf O O Hf O O O Hf O O O O O O O O O O O Hf O Hf Tm O O Tm O Tm O O C O Tm O Tm O O O O O O Tm C", "tags": "110110010111001001101111011001000100010100000111100100100011011010001010111222122112212221121211222211121221122221121111221122121121211221221112111111111111111111111", "positions_angstrom": [[4.013, 9.994, 11.194], [1.769, 6.306, 12.052], [6.627, 9.704, 5.204], [9.306, 1.949, 11.838], [6.243, 7.653, 9.446], [6.718, 4.893, 7.398], [4.509, 2.993, 8.111], [5.894, 2.885, 8.92], [7.6, 8.615, 7.496], [0.063, 0.946, 12.166], [5.645, 4.044, 12.818], [7.043, 10.033, 9.933], [5.556, 5.339, 5.06], [1.045, 4.351, 5.721], [3.9, 9.777, 9.616], [8.348, 3.036, 8.061], [1.243, 9.675, 5.335], [7.488, 4.662, 9.974], [0.581, 6.026, 10.975], [0.204, 8.68, 6.111], [4.429, 8.43, 11.477], [6.83, 10.445, 11.525], [2.578, 10.468, 11.774], [0.744, 7.24, 9.86], [4.457, 6.346, 7.18], [7.892, 1.173, 11.758], [2.527, 6.249, 13.488], [7.862, 9.688, 6.28], [9.864, 2.401, 6.024], [0.991, 4.617, 10.204], [4.021, 10.445, 8.22], [7.293, 3.114, 5.613], [2.915, 6.08, 5.087], [0.665, 3.122, 9.702], [3.371, 5.82, 8.243], [4.822, 3.277, 6.531], [7.117, 3.914, 8.641], [8.954, 8.343, 9.625], [1.555, 5.878, 5.977], [5.07, 7.229, 10.472], [3.652, 4.265, 8.66], [3.831, 10.454, 5.1], [1.917, 5.953, 7.558], [3.85, 1.557, 8.31], [6.113, 4.17, 6.059], [1.212, 0.534, 11.059], [3.816, 6.612, 9.632], [9.097, 3.083, 13.039], [5.235, 0.465, 11.597], [1.891, 1.73, 5.953], [5.171, 9.845, 7.239], [1.615, 1.899, 10.263], [8.015, 0.734, 6.769], [0.844, 2.901, 6.457], [8.638, 3.658, 14.518], [9.223, 9.119, 5.603], [2.683, 10.059, 7.385], [0.941, 3.118, 8.071], [0.032, 8.578, 9.304], [7.452, 8.681, 9.119], [2.395, 0.167, 5.898], [9.626, 5.954, 11.634], [6.895, 9.27, 12.604], [8.362, 2.306, 6.59], [0.59, 9.891, 10.103], [4.749, 7.971, 5.181], [0.517, 7.113, 5.719], [4.431, 6.442, 5.566], [5.872, 6.478, 11.682], [0.293, 8.938, 7.718], [9.724, 2.717, 10.452], [5.069, 9.499, 5.64], [7.779, 8.838, 18.15], [6.525, 9.081, 19.852], [9.141, 0.176, 18.391], [3.713, 9.07, 22.12], [4.83, 7.321, 22.409], [6.195, 0.318, 23.881], [5.616, 6.357, 18.032], [3.711, 5.575, 22.121], [4.828, 0.32, 22.406], [0.156, 5.703, 18.016], [2.374, 7.282, 20.023], [7.494, 9.064, 23.51], [3.713, 2.072, 22.119], [10.379, 7.235, 20.242], [8.963, 5.567, 22.121], [6.239, 2.064, 21.923], [8.638, 0.314, 23.932], [7.95, 0.432, 16.69], [9.048, 7.158, 18.599], [2.245, 9.068, 23.514], [1.328, 5.502, 19.736], [3.389, 3.822, 23.933], [7.636, 7.392, 20.15], [5.283, 3.972, 20.022], [8.638, 3.813, 23.931], [4.828, 3.823, 22.407], [8.642, 7.316, 23.938], [7.49, 2.064, 23.507], [3.793, 0.289, 18.606], [0.494, 8.937, 14.996], [10.303, 8.987, 18.288], [2.242, 2.07, 23.509], [6.546, 9.447, 16.587], [0.946, 3.821, 23.883], [8.964, 9.064, 22.12], [1.195, 9.027, 19.79], [1.458, 5.909, 14.63], [10.082, 7.316, 22.412], [10.078, 3.816, 22.407], [0.993, 9.059, 21.93], [7.493, 5.565, 23.51], [10.368, 0.253, 20.26], [6.432, 5.761, 19.8], [3.394, 7.323, 23.94], [1.22, 2.027, 19.763], [8.098, 5.216, 18.947], [9.709, 3.789, 15.777], [2.379, 0.282, 20.03], [6.241, 9.062, 21.926], [6.201, 7.316, 23.883], [6.411, 2.122, 16.61], [6.252, 7.905, 15.437], [6.196, 3.819, 23.881], [2.242, 5.571, 23.513], [2.428, 3.765, 19.941], [0.989, 2.064, 21.925], [10.406, 1.785, 18.207], [3.943, 3.668, 18.404], [6.24, 5.566, 21.925], [3.015, 5.548, 18.231], [0.99, 5.564, 21.927], [2.69, 9.036, 18.198], [10.392, 3.783, 20.125], [3.388, 0.322, 23.931], [8.962, 2.063, 22.117], [5.346, 0.459, 16.166], [0.951, 7.315, 23.888], [0.947, 0.32, 23.882], [8.508, 6.64, 16.702], [3.839, 7.37, 18.614], [5.039, 7.409, 20.276], [10.078, 0.315, 22.408], [5.45, 7.829, 13.409], [2.7, 2.018, 18.166], [5.229, 9.138, 18.193], [6.549, 5.809, 16.103], [5.151, 1.859, 18.341], [7.685, 5.233, 11.887], [7.701, 2.564, 18.159], [5.076, 0.203, 20.267], [4.914, 4.829, 13.42], [7.332, 2.913, 15.058], [10.162, 5.88, 15.57], [2.254, 10.44, 15.134], [9.455, 3.743, 18.07], [7.721, 0.238, 19.832], [5.32, 3.908, 16.83], [3.409, 7.541, 13.796], [3.61, 4.891, 13.263], [8.322, 5.252, 14.265], [5.432, 5.708, 14.267], [6.555, 2.011, 19.856], [1.382, 9.678, 15.049]]}, "structure_after_r2SCAN": {"cell_angstrom": [10.5, 10.5, 29.0], "elements": "Si O O Si O O Si O O O O O O O O O O O Si Si O Si O O O O Si Si O O Si O O Si Si O Si O Si Si O O O O Si Si O O O O O O O Si Si O O O Si Si Si O O Si O O O Si O O O Si O Hf Hf O Hf O O O Hf O O Hf O O O O O O Hf Hf Hf O O O O Hf O Hf Hf O O Hf Hf O O Hf O Hf Hf O Hf O Hf O Hf O O O O O Hf O O Hf O O O Hf O O O O O O O O O O O Hf O Hf Tm O O Tm O Tm O O C O Tm O Tm O O O O O O Tm C", "tags": "110110010111001001101111011001000100010100000111100100100011011010001010111222122112212221121211222211121221122221121111221122121121211221221112111111111111111111111", "positions_angstrom": [[4.073, 9.946, 11.204], [1.886, 6.186, 12.01], [6.627, 9.704, 5.204], [9.376, 1.794, 11.759], [6.251, 7.631, 9.411], [6.718, 4.893, 7.398], [4.509, 2.993, 8.111], [5.883, 2.915, 8.95], [7.6, 8.615, 7.496], [0.125, 0.812, 12.13], [5.873, 3.823, 12.522], [7.08, 9.975, 9.952], [5.556, 5.339, 5.06], [1.045, 4.351, 5.721], [3.973, 9.779, 9.624], [8.348, 3.036, 8.061], [1.243, 9.675, 5.335], [7.581, 4.688, 9.931], [0.659, 5.946, 10.958], [0.204, 8.68, 6.111], [4.456, 8.37, 11.48], [6.885, 10.334, 11.548], [2.638, 10.407, 11.782], [0.776, 7.152, 9.835], [4.457, 6.346, 7.18], [7.954, 1.047, 11.797], [2.715, 5.918, 13.375], [7.862, 9.688, 6.28], [9.864, 2.401, 6.024], [0.996, 4.507, 10.236], [4.021, 10.445, 8.22], [7.293, 3.114, 5.613], [2.915, 6.08, 5.087], [0.698, 3.025, 9.683], [3.371, 5.82, 8.243], [4.822, 3.277, 6.531], [7.117, 3.914, 8.641], [8.983, 8.278, 9.614], [1.555, 5.878, 5.977], [5.084, 7.196, 10.425], [3.652, 4.265, 8.66], [3.831, 10.454, 5.1], [1.917, 5.953, 7.558], [3.85, 1.557, 8.31], [6.113, 4.17, 6.059], [1.282, 0.438, 11.03], [3.801, 6.616, 9.624], [9.253, 2.955, 12.921], [5.306, 0.372, 11.666], [1.891, 1.73, 5.953], [5.171, 9.845, 7.239], [1.663, 1.807, 10.23], [8.015, 0.734, 6.769], [0.844, 2.901, 6.457], [8.858, 3.503, 14.39], [9.223, 9.119, 5.603], [2.683, 10.059, 7.385], [0.941, 3.118, 8.071], [0.065, 8.502, 9.287], [7.482, 8.64, 9.109], [2.395, 0.167, 5.898], [9.735, 5.923, 11.677], [6.972, 9.134, 12.603], [8.362, 2.306, 6.59], [0.672, 9.779, 10.097], [4.749, 7.971, 5.181], [0.517, 7.113, 5.719], [4.431, 6.442, 5.566], [5.893, 6.4, 11.595], [0.293, 8.938, 7.718], [9.752, 2.545, 10.364], [5.069, 9.499, 5.64], [8.036, 8.502, 17.938], [6.762, 8.732, 19.613], [9.384, -0.188, 18.172], [3.968, 8.702, 21.888], [5.085, 6.954, 22.176], [6.45, -0.049, 23.649], [5.848, 5.969, 17.81], [3.966, 5.208, 21.888], [5.083, -0.047, 22.174], [0.403, 5.372, 17.812], [2.63, 6.918, 19.788], [7.749, 8.696, 23.277], [3.968, 1.705, 21.886], [10.637, 6.884, 20.034], [9.218, 5.2, 21.888], [6.494, 1.697, 21.69], [8.893, -0.053, 23.699], [8.199, 0.121, 16.483], [9.269, 6.808, 18.423], [2.5, 8.701, 23.281], [1.582, 5.139, 19.511], [3.644, 3.455, 23.7], [7.852, 7.042, 19.934], [5.508, 3.596, 19.784], [8.893, 3.445, 23.698], [5.083, 3.456, 22.174], [8.898, 6.949, 23.705], [7.745, 1.696, 23.275], [4.01, -0.086, 18.392], [0.599, 8.015, 15.012], [10.554, 8.624, 18.057], [2.497, 1.703, 23.276], [6.804, 9.109, 16.358], [1.201, 3.453, 23.65], [9.22, 8.696, 21.888], [1.443, 8.656, 19.56], [1.755, 5.329, 14.507], [10.337, 6.948, 22.18], [10.333, 3.448, 22.175], [1.248, 8.692, 21.697], [7.748, 5.198, 23.277], [10.61, -0.118, 20.029], [6.653, 5.393, 19.569], [3.649, 6.955, 23.707], [1.453, 1.67, 19.53], [8.353, 4.841, 18.825], [9.955, 3.542, 15.605], [2.613, -0.084, 19.817], [6.496, 8.695, 21.693], [6.456, 6.949, 23.65], [6.615, 1.781, 16.363], [6.494, 7.531, 15.285], [6.451, 3.452, 23.648], [2.497, 5.204, 23.28], [2.667, 3.393, 19.722], [1.244, 1.697, 21.692], [10.618, 1.444, 17.996], [4.159, 3.294, 18.159], [6.496, 5.198, 21.692], [3.244, 5.175, 18.02], [1.246, 5.197, 21.694], [2.923, 8.668, 17.977], [10.646, 3.426, 19.904], [3.644, -0.046, 23.699], [9.217, 1.696, 21.884], [5.633, 0.096, 15.82], [1.206, 6.948, 23.656], [1.202, -0.047, 23.65], [8.705, 6.245, 16.59], [4.081, 6.995, 18.364], [5.27, 7.049, 20.037], [10.334, -0.053, 22.175], [5.516, 7.652, 13.347], [2.918, 1.639, 17.945], [5.469, 8.803, 17.943], [6.802, 5.398, 15.849], [5.376, 1.454, 18.065], [7.772, 5.197, 11.85], [7.889, 2.265, 17.908], [5.316, -0.155, 20.038], [5.131, 4.593, 13.136], [7.5, 2.878, 14.968], [10.451, 5.671, 15.416], [2.193, 9.701, 15.11], [9.677, 3.415, 17.842], [7.961, -0.112, 19.603], [5.472, 3.539, 16.605], [3.507, 7.223, 13.863], [3.841, 4.671, 12.944], [8.553, 5.098, 14.175], [5.646, 5.438, 14.019], [6.77, 1.651, 19.606], [1.43, 8.843, 15.046]]}, "notes_on_the_results": {"known_limit": "Where our DFT code holds a lanthanide's 4f shell in the core, it uses pslibrary's PAW files with an added f projector. That projector was set by agreement with VASP, so a repeat in VASP isn't wholly independent. "}, "run_times": ["melt and quench of 2 cells with the learned potential PET-MAD, 64 runs (165 atoms): 2,733 to 6,020 s each on 4 vCPUs (AMD EPYC).", "r²SCAN relaxation in our DFT code, 126 runs (165 atoms): 150 to 1,183 s each on 16 vCPUs (AMD EPYC, Intel Xeon).", "HSE06 single point in our DFT code, 4 runs (165 atoms): 540 to 1,807 s each on 16 vCPUs (AMD EPYC, Intel Xeon)."]}